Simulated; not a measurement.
{"formula": "CdSO4", "space_group": "Cmcm", "property": "surface energy and band edges", "of": {"face": "(1 1 2)", "termination": "O, with O at 0.89 Å and O at 1.08 Å beneath it as cut"}, "method": {"name": "r²SCAN on a slab, with HSE06 for the band edges that are marked so", "program": "dft", "known_error": "In our tests on ten faces, ionisation energies were on average 0.4 eV off in HSE06 and 0.8 in r²SCAN, and up to 1.1 and 1.7 too low (MgO), and seven faces' affinities 0.3 and 0.4 eV off on average, and up to 0.9 and 1.2; the surface energy is untested."}, "notes": ["The band edges are the crystal's own, and leave out the face's states in the gap.", "The cut isn't flat, but goes round some atoms.", "The cut breaks 10.7 Cd–O (2.25 to 2.33 Å) bonds per nm², for the two new faces together.", "The slab is bare and stoichiometric. A learned potential (PET-OMat) chose its cut and starting positions, from which r²SCAN relaxed it, with its middle held. A reconstruction may have been missed.", "The remaining notes are on the crystal's structure and ground state.", "The gap in r²SCAN is typically 20 to 30% too narrow, by our tests."], "structure": {"cell": {"a": 5.346, "b": 8.223, "c": 7.178}, "sites": [["Cd", "4a", 0, 0, 0], ["S", "4c", 0, 0.36, 0.25], ["O", "8f", 0, 0.2644, 0.0783], ["O", "8g", 0.2274, 0.4673, 0.25]], "relaxed_in": "r²SCAN", "starting_structure": "a calculated one from the Materials Project", "slab": {"atoms": 72, "thickness_A": 16.8, "surface_cell": {"a": 4.9, "b": 11.52, "gamma": 94.6}}}, "values": {"surface_energy_J_per_m2": 0.51, "ionisation_energy_eV": 8.17, "electron_affinity_eV": 4.36, "ionisation_energy_hse06_eV": 9.02, "electron_affinity_hse06_eV": 3.99, "gap_at_face_eV": 3.18, "filled_surface_states_above_valence_top_eV": 0.52, "empty_surface_states_below_conduction_bottom_eV": 0.1, "tensile_surface_stress_averaged_over_directions_N_per_m": 1.0, "outer_atoms_move_out_from_slab_middle_A": {"O": 0.14}}, "ground_state": {"method": "r²SCAN", "program": "dft", "energy_above_hull_meV_per_atom": 0, "magnetic_order": "none"}, "notes_on_the_results": {"notes": ["Another cut of this face gives 0.44 J/m²."]}, "run_times": {"this_property": ["The learned potential PET-OMat, first guess at the structure, which DFT may not use (12 atoms): 11 s on 4 vCPUs (AMD EPYC).", "The learned potential PET-OMat, screening and relaxations of candidate slabs, 3 runs (at most 128 atoms): from 1.9 min (1 face) to 14 min (13 faces) on 16 vCPUs (AMD EPYC), summing to 18 min.", "r²SCAN relaxation in a fixed cell, 10 runs (cell with vacuum): from 13 s (36 atoms, 9 k-points, 7 steps) to 66 s (60 atoms, 12 k-points, 9 steps) on 16 vCPUs (AMD EPYC), summing to 5.7 min.", "r²SCAN single point, 11 runs (cell with vacuum): from 11 s (36 atoms, 15 k-points) to 26 s (72 atoms, 10 k-points) on 16 vCPUs (AMD EPYC), summing to 3.3 min.", "r²SCAN single point, 7 runs: from 9 s (12 atoms, 72 k-points) to 28 s (36 atoms, 12 k-points, cell with vacuum) on 4 vCPUs (AMD EPYC), summing to 2.2 min.", "r²SCAN single point with band energies, 5 runs (bands at 22 k-points, cell with vacuum): from 33 s (60 atoms, 12 k-points) to 56 s (72 atoms, 10 k-points) on 16 vCPUs (AMD EPYC), summing to 3.7 min.", "r²SCAN single point with band energies, 2 runs (12 atoms, bands at 1 k-point): 6 s (45 k-points) and 7 s (63 k-points) on 4 vCPUs (AMD EPYC).", "HSE06 single point with band energies (12 atoms, 45 k-points, bands at 2 k-points): 14 s on 16 vCPUs (AMD EPYC).", "HSE06 single point, 5 runs (6 k-points, cell with vacuum): from 25 s (36 atoms) to 89 s (48 atoms) on 16 vCPUs (AMD EPYC), summing to 4.8 min.", "Together these used 9.6 vCPU-hours.", "These runs were for 5 cuts of its faces together."]}}